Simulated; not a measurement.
{"formula": "Cu2Th3S7", "space_group": "P6_3", "property": "relaxed structure and formation energy", "method": {"name": "r²SCAN", "program": "our DFT code", "known_error": "On compounds other than oxides and halides in our tests, it missed measured formation enthalpies by 0.06 eV per atom and volumes by 1.6% on average. Its competing phases and elements may have used any of our builds. Put on one zero, their energies agreed within 0.13 meV per atom in nine of ten, but about one magnetic run in fifty ended in another state."}, "notes": ["A learned potential took the relaxation's first steps, and DFT finished it. No distortion of lower symmetry was looked for, except any that an order of spins or orbitals brings, so the crystal may be unstable against one.", "The values with spin–orbit coupling rest on a further run, with no atom moved. All the others leave it out. In our tests on ThN and ThTe, the coupling raised the formation energy by 0.01 eV per atom in our DFT code, but by 0.06 and 0.03 in VASP.", "The hull is built from a list of measured and predicted phases of these elements, in the same method. Most of those were relaxed by a learned potential and then loosely by DFT, which in a few left the potential's cell as it was.", "In our tests the cohesive energies of 22 transition metals missed by 0.4 eV per atom on average, and a compound carries its elements' errors in proportion.", "In our tests the cohesive energies of Th to Cm missed by up to 1 eV per atom.", "A label such as Cu1 counts that element's sites, in the structure's order.", "The formation energy is relative to fcc Cu, fcc Th and orthorhombic S₈.", "Our list of phases has no other structure of this formula, so none was compared.", "Thorium has no stable isotope, so this crystal is radioactive.", "r²SCAN puts Cu's and Ag's filled d levels too high, so such a compound's gap is typically 0.6 to 1.1 eV too narrow, and can close."], "values": {"formation_energy_eV_per_atom": -1.822, "energy_above_hull_meV_per_atom": 0, "cohesive_energy_eV_per_atom": 5.68, "band_gap_eV": 1.31, "gap_is_direct": false, "least_direct_gap_eV": 1.63, "density_g_per_cm3": 6.9, "volume_Å3_per_atom": 21.0, "magnetic_order": "none", "formation_energy_with_spin_orbit_eV_per_atom": -1.817, "band_gap_with_spin_orbit_eV": 1.3, "least_direct_gap_with_spin_orbit_eV": 1.6, "dimensions_of_bonding": 3, "is_polar": true, "nearest_neighbours_Å": {"Cu–S": 2.22, "Th–S": 2.72}, "neighbours": {"Cu1": "3 S at 2.22 Å, 2 Cu at 2.91 Å and 3 Th at 3.33 Å [CuS₃ trigonal plane]", "Cu2": "4 S at 2.28 Å and 3 Th at 3.36 Å [CuS₄ tetrahedron]", "Th": "8 S at 2.72 to 3.20 Å and 2 Cu at 3.33 and 3.36 Å", "S1": "1 Cu at 2.28 Å and 3 Th at 2.83 Å", "S2": "1 Cu at 2.28 Å and 3 Th (1 at 2.72, 1 at 2.82 and 1 at 2.99 Å)", "S3": "1 Cu at 2.22 Å and 4 Th at 2.91 to 3.20 Å"}, "lowest_mixture_of_other_formulas": [{"formula": "ThS2", "space_group": "Fm-3m", "share_of_atoms": 0.75, "formation_energy_eV_per_atom": -2.315, "structure_is_from": "Alexandria"}, {"formula": "Cu3S2", "space_group": "P-42_1m", "share_of_atoms": 0.208, "formation_energy_eV_per_atom": -0.267, "structure_is_by_analogy": true}, {"formula": "Cu", "share_of_atoms": 0.042}], "energy_above_that_mixture_meV_per_atom": -30}, "structure": {"cell": {"a": 9.995, "c": 5.825}, "sites": [["Cu", "2a", 0, 0, 0], ["Cu", "2b", "1/3", "2/3", 0.1411], ["Th", "6c", 0.149, 0.3812, 0.5247], ["S", "2b", "1/3", "2/3", 0.7495], ["S", "6c", 0.0867, 0.5727, 0.2716], ["S", "6c", 0.1026, 0.2548, 0.0095]], "relaxed_in": "r²SCAN", "before_relaxation": {"source": "a guess, made by putting other elements into another crystal's structure, and relaxing or resizing it with learned potentials", "space_group": "P6_3", "cell": {"a": 9.973, "c": 5.834}, "sites": [["Cu", "2a", 0, 0, 0], ["Cu", "2b", "1/3", "2/3", 0.1546], ["Th", "6c", 0.159, 0.3817, 0.5345], ["S", "2b", "1/3", "2/3", 0.7605], ["S", "6c", 0.0821, 0.5644, 0.2811], ["S", "6c", 0.1096, 0.2574, 0.0163]]}}, "notes_on_the_results": {"notes": ["Through its 3 S, Cu1 shares edges with 3 Th, and corners with 6 Th. Through its 4 S, Cu2 shares edges with 3 Th, and corners with 6 Th. Through its 8 S, Th shares faces with 2 Th, edges with 2 Cu and 4 Th, and corners with 4 Cu and 6 Th.", "The ThS₂ in the mixture lies 13 meV per atom below a measured form, which is in space group Pnma (COD 7222862).", "The relaxed crystal is itself among the listed phases, one built by analogy with a form of Cu₂U₃S₇.", "No moments survive from a start with parallel spins.", "The band gap is indirect, from Γ to K. The least direct gap lies at a point near k = (0.2, 0.2, 0). Here k is in the reciprocal axes of the conventional cell."]}, "run_times": {"relaxation_and_ground_state": ["The learned potential PET-MAD, first guess at the structure, which DFT may not use (24 atoms): 14 s on 4 vCPUs (Intel Xeon).", "Our DFT code, r²SCAN single point, 2 runs (24 atoms): 19 s (16 k-points) and 63 s (36 k-points, spin-polarised) on 4 vCPUs (Intel Xeon).", "Our DFT code, r²SCAN single point (24 atoms, 112 k-points): 14 s on 16 vCPUs (Intel Xeon).", "Our DFT code, r²SCAN relaxation (24 atoms, 36 k-points, 6 steps): 16 s on 16 vCPUs (Intel Xeon).", "Our DFT code, r²SCAN single point with band energies, 2 runs (24 atoms, 36 k-points): 24 s (bands at 53 k-points) and 24 s (bands at 32 k-points) on 16 vCPUs (Intel Xeon).", "Our DFT code, r²SCAN+SOC single point with band energies (24 atoms, 16 k-points, bands at 10 k-points): 33 s on 16 vCPUs (AMD EPYC).", "Together these used 36 vCPU-minutes."]}}